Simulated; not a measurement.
{"formula": "Rb4NaNi3F12", "space_group": "Im-3m", "property": "magnetic ground state among collinear orders", "method": {"name": "r²SCAN+U (U = 2.4 eV on Ni)", "program": "dft", "known_error": "On oxides and halides with a U in our tests, it told rightly whether a magnet has a net moment or is an antiferromagnet in 158 of 184, missed measured ordered moments by 0.3 μB on average, and gave an order to 10 of 11 that really have none. Its competing phases and elements may have used any of our builds. Put on one zero, their energies agreed within 0.13 meV per atom in nine of ten, but about one magnetic run in fifty ended in another state."}, "notes": ["The moments are spins alone, and a site's is that within a sphere whose radius is about 0.4 of its atom's shortest bond."], "caution": "Some of these results are doubtful; see the notes after them.", "structure": {"cell": {"a": 8.229}, "sites": [["Rb", "8c", 0.25, 0.25, 0.25], ["Na", "2a", 0, 0, 0], ["Ni", "6b", 0, 0.5, 0.5], ["F", "12d", 0.25, 0, 0.5], ["F", "12e", 0.2715, 0, 0]], "relaxed_in": "r²SCAN+U (U = 2.4 eV on Ni)", "starting_structure": "a calculated one from the Alexandria database"}, "values": {"magnetic_order": "antiferromagnetic", "kind_of_order_is_decided_in_this_method": true, "net_moment_μB_per_formula_unit": 0.0, "site_moments_μB": {"Ni": [1.54, -1.54]}, "list_of_orders": [{"order": "the ground state's order (spins opposed in 1/3 of the Ni–Ni pairs at 4.12 Å and 2/3 at 5.82 Å)", "energy_meV_per_magnetic_atom": -5.0}, {"order": "parallel spins", "energy_meV_per_magnetic_atom": 0}, {"order": "spins opposed in 2/3 of the Ni–Ni pairs at 4.12 Å and 2/3 at 5.82 Å", "energy_meV_per_magnetic_atom": 12.7}, {"order": "spins opposed in half of the Ni–Ni pairs at 4.12 Å and half at 5.82 Å", "energy_meV_per_magnetic_atom": 17.9}, {"order": "spins opposed in all of the Ni–Ni pairs at 4.12 Å and none at 5.82 Å", "energy_meV_per_magnetic_atom": 49}]}, "ground_state": {"method": "r²SCAN+U", "program": "dft", "energy_above_hull_meV_per_atom": 20}, "notes_on_the_results": {"notes": ["By their coarse meshes of k-points, the list's energies can be several meV off.", "Spins are opposed in 1/3 of the Ni–Ni pairs at 4.11 Å and in 2/3 at 5.82 Å. The spins form alternating (100) layers, 4.1 Å apart. The pairs that F bridges at over 140° are Ni–F–Ni at 4.11 Å (180°), 1/3 opposed.", "This is the lowest state found from 15 collinear starts. The list's distances and energies, per Ni, are from rougher runs with fewer k-points, on the structure relaxed from parallel spins. With the two compared states relaxed and with the full k-points, this state lies 6.4 meV per Ni below parallel spins. The list leaves out further states, from +22 up.", "By our own fit to the orders' energies, the couplings compete. So a non-collinear order, which this search leaves out, may be lower.", "In its magnetic order, a distortion strains the crystal by up to 0.8% and shifts atoms by up to 0.01 Å, which is averaged out in the structure that is given. Before that averaging, 2/3 of Ni has 6 F (2 at 1.88, 2 at 2.04 and 2 at 2.07 Å) and 1/3 has 6 F (2 at 1.88 and 4 at 2.06 Å).", "The electrons with a U may settle in several states, and this is the lowest that a search found in this cell.", "The ground state's Fermi level lies about 0.2 eV below a gap of about 3.3 eV, with 2 holes between them for every 40 atoms. A functional without exact exchange, or a high symmetry, can spread out a carrier that the real crystal traps.", "The crystal comes out as a metal with its U, which suits insulators: a U favours moments, and an order of charges or orbitals that would open a gap can be missed."]}}